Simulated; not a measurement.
{"formula": "AgF2", "space_group": "Cmce", "property": "effective masses", "method": {"name": "r²SCAN+rVV10 without spin–orbit coupling or phonons, as the bare bands' conductivity masses, averaged over each edge's carriers at 300 K", "program": "The DFT code and BoltzTraP2 26.3.1", "known_error": "We have no test on magnets or on bands as narrow as its holes', whose masses depend strongly on the functional, and whose real carriers often hop as small polarons."}, "notes": ["A carrier's mass is the harmonic mean over directions.", "The distance to the next band is the least at one k-point, among the states within 0.1 eV of the edge.", "The moments are held in their order, which a real crystal may have lost at 300 K. Another order, even of nearly the same energy, can halve or double a heavy mass.", "Coordinates of k are in the reciprocal axes of the conventional cell.", "The remaining notes are on the crystal's structure and ground state.", "Without a U, the gap in r²SCAN+rVV10 of a compound with moments on an open d shell can be several times too narrow.", "r²SCAN+rVV10 can choose the wrong magnetic order, or give one to a crystal that really has none."], "caution": "Some of these results are doubtful; see the notes after them.", "values": {"electron_mass_mₑ": 1.9, "electron_masses_by_direction_mₑ": {"along a": 0.73, "along c": 6.6, "along b": 21}, "electron_density_of_states_mass_mₑ": 8.6, "effective_density_of_conduction_states_at_300_K_per_cm3": 6.4e+20, "conduction_bottom_at": "near k = (0.51, 0.17, 0.06)", "distance_to_the_next_conduction_band_of_its_spin_eV": 4.18, "hole_mass_mₑ": 3.2, "hole_masses_by_direction_mₑ": {"along c": 2.0, "along a": 3.8, "along b": 5.4}, "hole_density_of_states_mass_mₑ": 5.5, "effective_density_of_valence_states_at_300_K_per_cm3": 3.3e+20, "valence_top_at": "zone-boundary point k = (0.5, 0.5, 0.5)", "distance_to_the_next_valence_band_of_its_spin_eV": 0.65}, "structure": {"cell": {"a": 5.626, "b": 5.624, "c": 5.147}, "sites": [["Ag", "4a", 0, 0, 0], ["F", "8e", 0.25, 0.1529, 0.25]], "relaxed_in": "r²SCAN+rVV10", "starting_structure": "a calculated one from the Alexandria database"}, "ground_state": {"method": "r²SCAN+rVV10", "program": "dft", "energy_above_hull_meV_per_atom": 0, "magnetic_order": "antiferromagnetic"}, "notes_on_the_results": {"notes": ["HSE06 puts the conduction bottom near k = (0.5, 0.17, 0.17), so the electrons' masses may differ from these.", "The gap of these bands, 0.78 eV, is well under HSE06's, 2.63, so their edges may be other states than the real ones, or have other shapes.", "The remaining notes are on the crystal's structure and ground state.", "The crystal's relaxation began in space group Pbcn with 12 atoms in the primitive cell, and ended within 0.03 Å of the higher symmetry of space group Cmce."]}, "run_times": {"this_property": ["r²SCAN+rVV10 single point with band energies, 6 runs (6 atoms, 500 k-points, spin-polarised): from 8 s (bands at 268 k-points) to 13 s (bands at 320 k-points) on 16 vCPUs (AMD EPYC), summing to 60 s.", "BoltzTraP2, band interpolation and Boltzmann transport (6 atoms, 6 bands, 713 irreducible k-points): 14 s on 4 vCPUs (Intel Xeon).", "Together these used 17 vCPU-minutes."]}}